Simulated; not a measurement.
{"formula": "W3Ir5", "space_group": "Cmmm", "property": "optical response and colour of a metal", "method": {"name": "r²SCAN", "program": "dft", "known_error": "In our tests on 21 metals, its reflectance near 633 nm missed the measured one by 4 percentage points in the median, but by 19 to 28 in copper, TiN and AuAl₂, and in an earlier test by 38 in VN."}, "notes": ["The spectrum is that of independent particles, without local fields or spin–orbit coupling. The free electrons' damping isn't calculated, but taken as 0.1 eV. The transitions between bands are smeared by 0.1 eV, and their lifetimes, which would smooth peaks and dips, are left out.", "A reflectance is a flat surface's at normal incidence, and the colour is that of its mirror reflection in daylight. They and ε are means over polarisations. The film is free-standing and has that mean ε, and the sunlight is AM1.5G. The sphere is far smaller than the wavelength, and a value for a range is a mean over photon energy.", "The lowest plasmon is taken as the first energy at which ε₁ rises through zero with an ε₂ under 2, or under 5 if that zero is sharp. The strongest peak of energy loss can lie far higher. Over 8 eV ε₁ often grazes zero, so the plasmon can be many eV wide, and another zero could have counted. Its energy hasn't been tested against measurement."], "structure": {"cell": {"a": 7.768, "b": 7.794, "c": 3.886}, "sites": [["W", "2a", 0, 0, 0], ["W", "4h", 0.2514, 0, 0.5], ["Ir", "2b", 0.5, 0, 0], ["Ir", "4e", 0.25, 0.25, 0], ["Ir", "4j", 0, 0.247, 0.5]], "relaxed_in": "r²SCAN", "starting_structure": "a calculated one from the Alexandria database"}, "values": {"unscreened_plasma_energy_of_free_electrons_eV": 5.06, "least_unscreened_plasma_energy_over_polarisations_eV": 4.88, "polarisation_of_plasmon_and_onset": "none, as they are those of the mean ε", "lowest_plasmon_eV": 14.28, "interband_onset_eV": null, "reflectance_percent": {"450 nm": 59, "550 nm": 62, "633 nm": 64, "650 nm": 64}, "permittivity_at_633_nm": {"ε1": -2.0, "ε2": 36}, "interband_ε2": {"0.5 eV": 84, "0.75 eV": 80, "1 eV": 62, "1.25 eV": 62, "1.5 eV": 51, "2 eV": 35, "3 eV": 28, "5 eV": 15}, "plasmonic_quality_−ε1/ε2_at_633_nm": 0.05, "colour_CIELAB": {"L*": 83, "a*": 1, "b*": 2, "C*": 3}, "sunlight_absorbed_by_an_opaque_piece_percent": 34, "daylight_through_a_10_nm_film_percent": 13, "width_of_hyperbolic_range_eV": 0.0, "absorption_of_a_small_sphere_in_water_um2_per_um3": {"400 to 700 nm": 8.5, "700 to 1350 nm": 2.8}, "mean_interband_ε2_from_800_to_2500_nm": 68}, "ground_state": {"method": "r²SCAN", "program": "dft", "energy_above_hull_meV_per_atom": 88, "magnetic_order": "none"}, "notes_on_the_results": {"notes": ["The free electrons' plasma energy is 5.06 eV (5.2 along a, 4.9 along b and 5.1 along c). The mean ε₁ first rises through zero at 1.02 eV, but with an ε₂ of 64 that is too damped to count as a plasmon. The lowest zero that is sharp, or has little loss, is the plasmon at 14.28 eV.", "The mean ε₂ of the transitions between bands is already over 1 at 0.3 eV, the lowest energy that is looked at, so no onset is given. A clear window, in which it stays under 1 just above the plasmon, is looked for only where the plasmon lies under 5 eV.", "At 633 nm, by axis, ε is −12 + 34i along a, 9.6 + 35i along b and −3.7 + 38i along c. Depending on the polarisation, it reflects 68% along a, 59% along b and 65% along c, a contrast of 9 points.", "The absorption of a small sphere of it in water has no strong, clear peak between 0.5 and 5 eV, but rises to 34 μm² per μm³ by 5 eV. The sphere's plasmon needs ε₁ near −3.5 and a small ε₂.", "From 1.52 eV to 3.05 eV, ε₁ is negative for one polarisation and positive for another, and that is the widest of several such stretches. But to count as hyperbolic it has to be larger in size than ε₂ in both, and no such range is 0.05 eV wide. Within that stretch it comes nearest at 1.84 eV, where ε is −14 + 38i along a, 11 + 32i along b and −5.1 + 38i along c."]}, "run_times": {"this_property": ["r²SCAN single point with independent-particle optics (8 atoms, 512 k-points, 143 bands, k·p interpolation between the k-points): 2.9 min on 4 vCPUs (Intel Xeon)."]}}